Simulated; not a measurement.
{"material": "amorphous SiO₂/largely crystalline HfO₂ with an oxide layer of 50% Mg and 50% Th", "family": "dipole layers between amorphous silica and largely crystalline hafnia", "design": {"dopant": "Th", "codopant": "Mg", "share": 50}, "added_cations_1e14_per_cm2": {"Mg": 3.63, "Th": 3.63}, "method": "Learned potentials made this structure. NEP89 quenched the two films, and PET-MAD relaxed them, and then, with every mass set to 25 u, melted the middle of the stack at 5000 K, held it at 3200 K for 4.5 ps, cooled it to 1400 K in 9 ps and then to 100 K, and relaxed it. r²SCAN at 500 eV (PAW, Γ point, dipole correction) then relaxed it for up to 12 steps, towards 0.12 eV/Å. Atoms tagged 0 stayed where the potentials put them, and those tagged 2 moved as one body. The undoped stacks' and crystalline oxides' values were calculated beforehand in the DFT code, with the same PAW files. A threshold shift is the vacuum step of a blank, which is the same stack with a layer of HfO₂, less this stack's.", "check_against_measurements": "This method missed its check: for six elements, differences between mean shifts were 0.32 V off, where 0.25 was allowed and predicting no change gives 0.44. That supports a large change's direction, and not its size. The other quantities are unchecked. No measured shift was compared for Th.", "limits": "There is no silicon channel, gate metal or fixed charge, and the layer was put at the interface by hand. The potentials have no explicit long-range electrostatics. PET-MAD's energies favour large dipoles more than r²SCAN's do, so it probably exaggerates differences between layers. The slab's free faces can set its gap. The melt's height is fixed by an assumed volume for each oxide, which the added thickness mostly repeats.", "note": "This is one small glass. Its step scatters from glass to glass by 0.6 to 1.2 V, depending on the layer, so only the mean of many is a prediction. A state's shares are as the DFT code divides it among the atoms, and another division would give other shares.", "zero_of_the_shifts": "The blank only adds HfO₂ to HfO₂, which should shift nothing, yet its vacuum step lies 0.26 ± 0.05 V from that of the stack with no layer, for an unknown cause. So the zero of these shifts is unsure by about that much, and those from the blank were mostly more negative than the measured ones.", "threshold_shift_of_all_cells_V": {"mean": -0.279, "standard_error": 0.066, "cells": 128, "mean_from_the_stack_with_no_layer": -0.014}, "r2SCAN": {"vacuum_step_hafnia_less_silica_eV": -2.179, "slab_gap_eV": 4.087, "highest_filled_state_shares": {"Si": 0.01, "O": 0.93, "Hf": 0.02, "Th": 0.04, "Mg": 0.01}, "lowest_empty_state_shares": {"Si": 0.0, "O": 0.39, "Hf": 0.61, "Th": 0.0, "Mg": 0.0}, "threshold_shift_V": 0.401, "largest_force_left_eV_per_angstrom": 0.108, "dopants": {"Mg": {"effective_coordination_number": 4.59, "oxygen_bond_angstrom": 2.026, "share_of_its_oxygens_on_Si": 0.53, "share_of_its_oxygens_on_Hf": 0.53}, "Th": {"effective_coordination_number": 5.01, "oxygen_bond_angstrom": 2.284, "share_of_its_oxygens_on_Si": 0.45, "share_of_its_oxygens_on_Hf": 0.55}}, "Si_O_Si_bridges": 40, "oxygens_on_one_Si": 16, "O_O_bonds": 0}, "structure_from_the_learned_potentials": {"cell_angstrom": [10.5, 10.5, 29.0], "elements": "Si O O Si O O O O O O O O O O Si O O O O Si O Si O Si O O O Si O O Si O Si Si O O O O O Si O O Si Si Si Si Si O O O O O O Si Si O O O Si Si Si Si O O O O O O Si Si O O O O O Hf O O Hf Hf O O O Hf Hf O Hf O Hf O O Hf O O O O O O O O O O Hf Hf O Hf O Hf Hf Hf O O Hf O O O O O O O O Hf O O O O O O Hf O O Hf O Hf Hf O Hf O Hf Hf Hf O O O Th O Mg O O Mg O Mg O O O Th Th Mg O O O O Th O", "tags": "01100000110010110111111101010010011001101110101111100110110000110000011012222112121222122211122222122121112111112111221112112121122211112221212211111111111111111111", "positions_angstrom": [[5.218, 5.362, 8.025], [1.318, 9.876, 12.05], [10.281, 2.032, 9.3], [4.324, 3.213, 6.136], [1.137, 1.319, 5.952], [6.629, 0.207, 6.154], [0.399, 10.289, 8.106], [4.559, 6.758, 7.466], [3.519, 4.741, 15.322], [9.005, 9.923, 17.901], [2.836, 3.386, 5.494], [2.194, 7.564, 6.682], [9.491, 8.403, 12.181], [7.838, 1.337, 8.272], [1.004, 3.103, 9.256], [8.407, 6.068, 9.865], [4.456, 1.588, 6.265], [8.963, 9.35, 9.591], [5.921, 1.697, 14.97], [1.827, 2.8, 12.085], [5.686, 5.607, 9.586], [4.386, 9.865, 9.495], [3.337, 0.187, 10.442], [0.347, 6.749, 14.04], [0.028, 6.51, 5.533], [2.612, 1.499, 12.63], [10.154, 7.907, 7.687], [0.557, 8.467, 11.768], [5.563, 3.87, 5.26], [4.366, 4.037, 7.558], [3.734, 4.8, 13.687], [4.326, 9.26, 6.313], [7.028, 4.199, 5.962], [9.256, 4.918, 9.111], [0.749, 8.274, 10.142], [3.38, 8.829, 8.678], [7.637, 2.713, 6.17], [5.574, 9.35, 10.442], [2.412, 7.071, 16.59], [1.472, 2.885, 6.23], [3.966, 6.327, 13.276], [6.859, 9.989, 16.257], [6.635, 4.483, 13.253], [0.607, 7.782, 6.364], [2.347, 5.497, 16.164], [0.201, 0.11, 6.485], [2.82, 0.012, 11.976], [6.889, 7.24, 11.56], [1.244, 7.395, 12.832], [0.25, 2.837, 12.481], [8.445, 0.366, 13.185], [1.792, 2.91, 7.822], [9.182, 0.542, 6.173], [6.94, 5.941, 10.604], [8.654, 2.07, 9.434], [9.522, 5.233, 7.583], [8.284, 3.641, 9.326], [2.452, 4.077, 12.94], [10.381, 8.952, 8.919], [7.81, 1.194, 6.67], [5.103, 0.162, 6.706], [3.623, 8.076, 7.252], [0.273, 4.54, 9.603], [8.18, 1.472, 10.837], [5.194, 0.178, 8.314], [0.514, 9.245, 5.649], [6.644, 5.122, 7.257], [0.252, 3.848, 5.757], [9.777, 5.136, 5.996], [7.304, 2.492, 15.153], [1.198, 5.642, 14.966], [8.309, 4.967, 5.274], [4.035, 9.477, 15.749], [5.438, 8.463, 21.915], [5.439, 5.744, 21.731], [1.942, 6.998, 23.313], [1.94, 5.745, 21.731], [9.727, 5.752, 13.42], [9.069, 5.878, 19.548], [5.436, 1.743, 23.304], [7.167, 10.152, 19.868], [3.686, 0.45, 23.669], [3.736, 9.714, 20.151], [7.187, 9.581, 22.201], [0.188, 4.336, 22.219], [1.936, 3.218, 21.922], [8.454, 10.046, 14.955], [7.185, 2.89, 23.738], [8.935, 1.743, 23.307], [8.938, 3.221, 21.926], [7.111, 3.744, 16.179], [5.007, 0.628, 16.355], [7.103, 4.726, 20.044], [7.187, 8.145, 23.735], [1.932, 0.494, 21.718], [8.942, 5.749, 21.737], [8.935, 0.496, 21.718], [1.94, 8.465, 21.915], [3.404, 6.898, 19.152], [0.186, 2.89, 23.74], [5.436, 0.492, 21.717], [5.726, 1.966, 18.133], [3.688, 4.333, 22.211], [3.91, 8.167, 17.523], [0.224, 9.762, 20.129], [5.189, 5.853, 19.608], [3.69, 8.146, 23.734], [1.891, 5.484, 19.488], [7.168, 3.485, 18.291], [1.99, 0.202, 19.568], [2.118, 9.448, 17.916], [3.436, 1.665, 19.426], [5.439, 6.997, 23.314], [0.458, 3.075, 15.454], [0.184, 4.57, 20.119], [8.275, 5.188, 17.828], [7.185, 0.448, 23.674], [3.691, 5.701, 23.686], [7.208, 8.681, 13.801], [5.818, 7.418, 18.528], [5.128, 7.101, 16.112], [3.689, 9.581, 22.197], [8.432, 2.304, 19.136], [5.149, 9.846, 18.062], [7.189, 5.702, 23.691], [10.159, 7.748, 15.076], [8.939, 8.468, 21.923], [5.454, 4.77, 17.921], [9.182, 0.545, 19.536], [5.438, 3.217, 21.92], [0.196, 5.702, 23.694], [1.935, 1.743, 23.306], [2.252, 4.624, 17.575], [5.165, 0.605, 19.654], [7.199, 8.888, 18.049], [8.508, 1.54, 15.582], [0.19, 9.583, 22.199], [0.183, 0.448, 23.674], [8.941, 7.0, 23.319], [6.788, 5.965, 16.407], [7.188, 4.335, 22.216], [3.678, 4.46, 20.018], [3.686, 2.891, 23.735], [0.193, 8.146, 23.733], [4.973, 8.174, 13.996], [5.108, 3.978, 13.38], [8.218, 7.052, 13.137], [8.48, 7.676, 19.206], [7.936, 7.563, 16.595], [3.842, 3.17, 18.093], [3.357, 1.775, 16.645], [0.261, 4.149, 13.939], [7.036, 4.729, 11.718], [2.045, 2.907, 10.481], [10.406, 10.138, 15.684], [7.632, 9.609, 11.294], [0.074, 8.327, 17.244], [8.951, 2.072, 12.503], [3.876, 9.666, 12.842], [0.407, 6.647, 18.718], [7.662, 3.24, 13.683], [6.904, 5.768, 14.263], [1.089, 1.423, 16.384], [0.533, 1.334, 18.63]]}, "structure_after_r2SCAN": {"cell_angstrom": [10.5, 10.5, 29.0], "elements": "Si O O Si O O O O O O O O O O Si O O O O Si O Si O Si O O O Si O O Si O Si Si O O O O O Si O O Si Si Si Si Si O O O O O O Si Si O O O Si Si Si Si O O O O O O Si Si O O O O O Hf O O Hf Hf O O O Hf Hf O Hf O Hf O O Hf O O O O O O O O O O Hf Hf O Hf O Hf Hf Hf O O Hf O O O O O O O O Hf O O O O O O Hf O O Hf O Hf Hf O Hf O Hf Hf Hf O O O Th O Mg O O Mg O Mg O O O Th Th Mg O O O O Th O", "tags": "01100000110010110111111101010010011001101110101111100110110000110000011012222112121222122211122222122121112111112111221112112121122211112221212211111111111111111111", "positions_angstrom": [[5.218, 5.362, 8.025], [1.256, 9.889, 12.009], [10.27, 2.017, 9.288], [4.324, 3.213, 6.136], [1.137, 1.319, 5.952], [6.629, 0.207, 6.154], [0.399, 10.289, 8.106], [4.559, 6.758, 7.466], [3.434, 4.635, 15.188], [8.907, 9.701, 17.749], [2.836, 3.386, 5.494], [2.194, 7.564, 6.682], [9.47, 8.362, 12.118], [7.838, 1.337, 8.272], [0.99, 3.088, 9.238], [8.39, 6.06, 9.854], [4.456, 1.588, 6.265], [8.964, 9.342, 9.576], [5.882, 1.496, 14.804], [1.812, 2.729, 12.021], [5.663, 5.593, 9.583], [4.383, 9.86, 9.485], [3.329, 0.182, 10.425], [0.282, 6.693, 13.887], [0.028, 6.51, 5.533], [2.606, 1.457, 12.617], [10.154, 7.907, 7.687], [0.534, 8.461, 11.717], [5.563, 3.87, 5.26], [4.366, 4.037, 7.558], [3.709, 4.705, 13.566], [4.326, 9.26, 6.313], [7.028, 4.199, 5.962], [9.253, 4.909, 9.108], [0.768, 8.258, 10.108], [3.38, 8.829, 8.678], [7.637, 2.713, 6.17], [5.551, 9.311, 10.436], [2.29, 6.92, 16.466], [1.472, 2.885, 6.23], [3.946, 6.214, 13.118], [6.777, 9.858, 16.167], [6.606, 4.371, 13.167], [0.607, 7.782, 6.364], [2.233, 5.355, 16.008], [0.201, 0.11, 6.485], [2.782, -0.021, 11.939], [6.836, 7.185, 11.561], [1.233, 7.38, 12.756], [0.236, 2.739, 12.407], [8.46, 0.299, 13.17], [1.792, 2.91, 7.822], [9.182, 0.542, 6.173], [6.923, 5.905, 10.583], [8.648, 2.063, 9.43], [9.522, 5.233, 7.583], [8.282, 3.634, 9.329], [2.409, 4.026, 12.835], [10.381, 8.952, 8.919], [7.81, 1.194, 6.67], [5.103, 0.162, 6.706], [3.623, 8.076, 7.252], [0.267, 4.524, 9.611], [8.166, 1.432, 10.819], [5.194, 0.178, 8.314], [0.514, 9.245, 5.649], [6.644, 5.122, 7.257], [0.252, 3.848, 5.757], [9.777, 5.136, 5.996], [7.236, 2.335, 15.036], [1.108, 5.577, 14.81], [8.309, 4.967, 5.274], [3.977, 9.308, 15.597], [5.327, 8.275, 21.733], [5.328, 5.556, 21.548], [1.83, 6.81, 23.13], [1.829, 5.557, 21.548], [9.696, 5.698, 13.212], [8.957, 5.702, 19.371], [5.325, 1.555, 23.122], [7.057, 9.982, 19.705], [3.575, 0.262, 23.486], [3.624, 9.539, 19.98], [7.076, 9.393, 22.019], [0.077, 4.148, 22.036], [1.824, 3.03, 21.74], [8.406, 9.924, 14.905], [7.074, 2.702, 23.556], [8.824, 1.555, 23.124], [8.827, 3.033, 21.743], [6.95, 3.588, 16.034], [4.912, 0.471, 16.2], [6.979, 4.51, 19.878], [7.076, 7.957, 23.552], [1.82, 0.306, 21.535], [8.831, 5.561, 21.555], [8.824, 0.308, 21.536], [1.829, 8.277, 21.732], [3.299, 6.719, 18.988], [0.075, 2.702, 23.558], [5.325, 0.304, 21.534], [5.611, 1.792, 17.976], [3.577, 4.145, 22.029], [3.837, 7.999, 17.334], [0.127, 9.574, 19.947], [5.06, 5.668, 19.432], [3.578, 7.958, 23.551], [1.771, 5.32, 19.303], [7.063, 3.306, 18.126], [1.888, 0.037, 19.387], [2.041, 9.278, 17.752], [3.328, 1.495, 19.264], [5.328, 6.809, 23.131], [0.307, 3.112, 15.36], [0.088, 4.382, 19.948], [8.161, 5.009, 17.669], [7.074, 0.26, 23.491], [3.58, 5.513, 23.503], [7.187, 8.626, 13.728], [5.698, 7.21, 18.311], [5.004, 6.93, 15.912], [3.578, 9.393, 22.015], [8.331, 2.11, 18.943], [5.035, 9.671, 17.908], [7.078, 5.514, 23.509], [10.017, 7.66, 14.909], [8.828, 8.28, 21.741], [5.32, 4.578, 17.771], [9.08, 0.358, 19.353], [5.327, 3.029, 21.737], [0.085, 5.514, 23.512], [1.824, 1.555, 23.123], [2.118, 4.462, 17.398], [5.052, 0.426, 19.479], [7.09, 8.699, 17.908], [8.441, 1.428, 15.562], [0.079, 9.395, 22.017], [0.072, 0.26, 23.492], [8.83, 6.812, 23.137], [6.663, 5.814, 16.291], [7.077, 4.147, 22.034], [3.555, 4.281, 19.847], [3.575, 2.703, 23.552], [0.082, 7.958, 23.551], [4.961, 8.051, 13.823], [5.078, 3.86, 13.298], [8.192, 6.999, 13.091], [8.285, 7.47, 19.127], [7.824, 7.393, 16.465], [3.757, 3.0, 17.916], [3.252, 1.614, 16.481], [0.175, 4.104, 13.789], [7.016, 4.655, 11.65], [2.054, 2.846, 10.432], [10.384, 10.031, 15.607], [7.624, 9.592, 11.261], [0.058, 8.21, 17.085], [8.956, 1.987, 12.464], [3.793, 9.587, 12.794], [0.27, 6.488, 18.568], [7.626, 3.119, 13.596], [6.87, 5.659, 14.168], [0.949, 1.412, 16.202], [0.425, 1.139, 18.445]]}, "run_times": ["melt and quench of 2 cells with the learned potential PET-MAD, 64 runs (164 atoms): 2,047 to 6,307 s each on 4 vCPUs (AMD EPYC, Intel Xeon).", "r²SCAN relaxation, 128 runs (164 atoms): 174 to 1,179 s each on 16 vCPUs (AMD EPYC, Intel Xeon).", "HSE06 single point, 4 runs (164 atoms): 700 to 747 s each on 16 vCPUs (AMD EPYC)."]}